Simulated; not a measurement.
{"formula": "K2Pd(NO3)4", "space_group": "P2_1/c", "property": "relaxed structure and formation energy", "method": {"name": "r²SCAN", "program": "dft", "known_error": "On oxides and halides in our tests, it missed measured formation enthalpies by 0.07 eV per atom and volumes by 1% on average. Its competing phases and elements may have used any of our builds. Put on one zero, their energies agreed within 0.13 meV per atom in nine of ten, but about one magnetic run in fifty ended in another state."}, "notes": ["A learned potential took the relaxation's first steps, and DFT finished it. No distortion of lower symmetry was looked for, except any that an order of spins or orbitals brings, so the crystal may be unstable against one.", "The hull is built from a list of measured and predicted phases of these elements, in the same method. Most of those were relaxed by a learned potential and then loosely by DFT, which in a few left the potential's cell as it was.", "In our tests the cohesive energies of 22 transition metals missed by 0.4 eV per atom on average, and a compound carries its elements' errors in proportion.", "A label such as N1 counts that element's sites, in the structure's order.", "The formation energy is relative to bcc K, fcc Pd (ferromagnetic in r²SCAN, unlike the real metal; the moments lower that metal by about 10 meV per Pd atom), N₂ molecules and O₂ molecules.", "The relaxed crystal is itself among the listed phases, one from the Materials Project.", "In our tests on compounds of Rh, Ir, Pd, Pt or Au with oxygen or a halogen, the gap in r²SCAN was typically 30 to 50% narrower than HSE06's, which may itself be too wide."], "structure": {"cell": {"a": 7.917, "b": 7.527, "c": 9.535, "beta": 99.78}, "sites": [["K", "4e", 0.3495, 0.0672, 0.6677], ["Pd", "2a", 0, 0, 0], ["N", "4e", 0.185, 0.0467, 0.2831], ["N", "4e", 0.3239, 0.6451, 0.4656], ["O", "4e", 0.0906, 0.5715, 0.8106], ["O", "4e", 0.1616, 0.1195, 0.1566], ["O", "4e", 0.2018, 0.5426, 0.402], ["O", "4e", 0.3076, 0.1072, 0.3681], ["O", "4e", 0.3131, 0.7133, 0.5804], ["O", "4e", 0.4463, 0.6656, 0.4024]], "relaxed_in": "r²SCAN", "before_relaxation": {"source": "a calculated one from the Materials Project", "space_group": "P2_1/c", "cell": {"a": 8.002, "b": 7.662, "c": 9.607, "beta": 99.5}, "sites": [["K", "4e", 0.3491, 0.0638, 0.6694], ["Pd", "2a", 0, 0, 0], ["N", "4e", 0.1807, 0.052, 0.2871], ["N", "4e", 0.3268, 0.6475, 0.4694], ["O", "4e", 0.0841, 0.5632, 0.8161], ["O", "4e", 0.1599, 0.1219, 0.1588], ["O", "4e", 0.2048, 0.5468, 0.4033], ["O", "4e", 0.3036, 0.1122, 0.3717], ["O", "4e", 0.3143, 0.7129, 0.5852], ["O", "4e", 0.4509, 0.6687, 0.4069]]}}, "values": {"formation_energy_eV_per_atom": -0.719, "energy_above_hull_meV_per_atom": 0, "cohesive_energy_eV_per_atom": 3.83, "band_gap_eV": 2.36, "gap_is_direct": true, "least_direct_gap_eV": 2.36, "density_g_per_cm3": 2.57, "volume_Å3_per_atom": 14.74, "magnetic_order": "none", "dimensions_of_bonding": 3, "is_polar": false, "nearest_neighbours_Å": {"N–O": 1.22, "Pd–O": 2.01, "K–O": 2.73}, "neighbours": {"K": "10 O at 2.73 to 3.53 Å [1 more O at 3.81 Å]", "Pd": "4 O at 2.01 Å [PdO₄ square]", "N1 and N2": "3 O at 1.22 to 1.31 Å", "O1": "1 N at 1.22 Å and 1 K at 3.53 Å", "O2 and O3": "1 N at 1.30 to 1.31 Å, 1 Pd at 2.01 Å (N–O–Pd 118°) and 1 K at 2.78 to 2.82 Å", "O4": "1 N at 1.24 Å and 3 K (1 at 2.84, 1 at 3.09 and 1 at 3.16 Å)", "O5": "1 N at 1.23 Å and 2 K at 2.79 and 3.46 Å", "O6": "1 N at 1.23 Å and 2 K at 2.73 and 2.84 Å"}, "shortest_distances_of_other_pairs_Å": {"K–N": 3.29}, "lowest_mixture_of_other_formulas": [{"formula": "KNO3", "space_group": "Pnma", "share_of_atoms": 0.526, "formation_energy_eV_per_atom": -1.059, "structure_is_from": "the Materials Project"}, {"formula": "Pd(NO3)2", "space_group": "P2_1/c", "share_of_atoms": 0.474, "formation_energy_eV_per_atom": -0.309, "structure_is_from": "the Materials Project"}], "energy_above_that_mixture_meV_per_atom": -15}, "measured": ["Measured: density 2.479 g/cm³ (single crystal, X-ray density from cell, X-ray diffraction)."], "notes_on_the_results": {"notes": ["Through its 4 O, Pd shares corners with 4 N. Through its 3 O, each N shares a corner with 1 Pd. That count leaves out K.", "Another structure of this formula, a measured one (COD 1529901) in space group P2_1/c too, lies 5 meV per atom below the crystal, which counts as a tie, and its volume is about 5% larger.", "No moments survive from a start with parallel spins.", "The band gap is direct, at a point near k = (0.37, 0.02, −0.32). The valence bands are as high at Γ, to within 0.01 eV. Here k is in the reciprocal axes of the conventional cell."]}, "run_times": {"relaxation_and_ground_state": ["The learned potential PET-MAD, first guess at the structure, which DFT may not use (38 atoms): 19 s on 4 vCPUs (AMD EPYC).", "r²SCAN single point, 2 runs (38 atoms): 15 s (72 k-points) and 18 s (3×3×3 k-mesh, spin-polarised) on 16 vCPUs.", "r²SCAN relaxation (38 atoms, 3×3×3 k-mesh, 7 steps): 41 s on 16 vCPUs (Intel Xeon).", "r²SCAN single point with band energies, 2 runs (38 atoms, 3×3×3 k-mesh): 10 s (bands at 21 k-points) and 23 s (bands at 56 k-points) on 16 vCPUs.", "Together these used 30 vCPU-minutes."]}}